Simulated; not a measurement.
{"material": "amorphous SiO₂/largely crystalline HfO₂ with an oxide layer of 75% Li and 25% Al", "family": "dipole layers between amorphous silica and largely crystalline hafnia", "design": {"dopant": "Al", "codopant": "Li", "share": 75}, "added_cations_1e14_per_cm2": {"Al": 1.81, "Li": 5.44}, "method": "Learned potentials made this structure. NEP89 quenched the two films, and PET-MAD relaxed them, and then, with every mass set to 25 u, melted the middle of the stack at 5000 K, held it at 3200 K for 4.5 ps, cooled it to 1400 K in 9 ps and then to 100 K, and relaxed it. r²SCAN at 500 eV (PAW, Γ point, dipole correction) then relaxed it for up to 12 steps, towards 0.12 eV/Å. Atoms tagged 0 stayed where the potentials put them, and those tagged 2 moved as one body. The undoped stacks' and crystalline oxides' values were calculated beforehand in the DFT code, with the same PAW files. A threshold shift is the vacuum step of a blank, which is the same stack with a layer of HfO₂, less this stack's.", "check_against_measurements": "This method missed its check: for six elements, differences between mean shifts were 0.32 V off, where 0.25 was allowed and predicting no change gives 0.44. That supports a large change's direction, and not its size. The other quantities are unchecked. Measured with Al alone, in other stacks: +40 mV for each 10¹⁴/cm² (Suarez-Segovia et al., IEEE Electron Device Letters), and +0.12 V for 0.56 nm of its oxide (Zheng et al., IEEE Transactions on Electron Devices, 2022). No measured shift was compared for Li.", "limits": "There is no silicon channel, gate metal or fixed charge, and the layer was put at the interface by hand. The potentials have no explicit long-range electrostatics. PET-MAD's energies favour large dipoles more than r²SCAN's do, so it probably exaggerates differences between layers. The slab's free faces can set its gap. The melt's height is fixed by an assumed volume for each oxide, which the added thickness mostly repeats.", "note": "This is one small glass. Its step scatters from glass to glass by 0.6 to 1.2 V, depending on the layer, so only the mean of many is a prediction. A state's shares are as the DFT code divides it among the atoms, and another division would give other shares.", "zero_of_the_shifts": "The blank only adds HfO₂ to HfO₂, which should shift nothing, yet its vacuum step lies 0.26 ± 0.05 V from that of the stack with no layer, for an unknown cause. So the zero of these shifts is unsure by about that much, and those from the blank were mostly more negative than the measured ones.", "threshold_shift_of_all_cells_V": {"mean": -0.633, "standard_error": 0.081, "cells": 126, "mean_from_the_stack_with_no_layer": -0.372}, "r2SCAN": {"vacuum_step_hafnia_less_silica_eV": -1.97, "slab_gap_eV": 3.581, "highest_filled_state_shares": {"Si": 0.03, "O": 0.93, "Hf": 0.0, "Li": 0.04, "Al": 0.0}, "lowest_empty_state_shares": {"Si": 0.0, "O": 0.39, "Hf": 0.6, "Li": 0.0, "Al": 0.0}, "threshold_shift_V": 0.057, "largest_force_left_eV_per_angstrom": 0.109, "dopants": {"Al": {"effective_coordination_number": 4.87, "oxygen_bond_angstrom": 1.846, "share_of_its_oxygens_on_Si": 0.3, "share_of_its_oxygens_on_Hf": 0.9}, "Li": {"effective_coordination_number": 2.78, "oxygen_bond_angstrom": 1.937, "share_of_its_oxygens_on_Si": 0.77, "share_of_its_oxygens_on_Hf": 0.38}}, "Si_O_Si_bridges": 38, "oxygens_on_one_Si": 20, "O_O_bonds": 0}, "structure_from_the_learned_potentials": {"cell_angstrom": [10.5, 10.5, 28.0], "elements": "Si Si O O O O Si Si O Si Si Si O O Si O O O O O Si Si Si O Si Si O O Si Si O Si O O O O O Si Si O O O O O O O O O O O Si O Si O O O Si O O O Si O O O O O O O O Si Si O O O O O O O O Hf Hf O Hf Hf O O Hf O O Hf Hf O O O Hf O O O O O O O Hf O O Hf Hf Hf Hf O O Hf Hf O O O Hf Hf O O O O O O Hf O O Hf Hf O O O O Hf O O Hf O O O Hf O Hf O O Li Li O Li Al O Li Li O Al O Li O", "tags": "01010001011101111101010101100000111011110001101110110101101000011001101012222211222222211221121212121111111222211221222111212212121221111122111111111111111111", "positions_angstrom": [[0.085, 1.847, 6.474], [1.115, 8.249, 9.592], [5.733, 1.923, 9.136], [10.406, 4.637, 12.801], [9.48, 2.924, 5.843], [9.494, 8.159, 6.414], [8.336, 3.964, 6.47], [0.92, 0.431, 15.511], [6.788, 7.422, 6.184], [2.967, 3.626, 11.475], [6.859, 1.43, 10.217], [9.876, 9.576, 17.775], [6.843, 3.628, 5.895], [4.816, 6.149, 15.151], [4.624, 7.509, 14.257], [1.589, 8.943, 10.926], [6.105, 7.966, 13.728], [4.287, 3.331, 12.454], [8.656, 5.58, 6.365], [8.116, 6.001, 13.176], [0.212, 9.227, 6.765], [10.446, 3.356, 11.76], [4.4, 2.756, 8.742], [9.272, 2.415, 12.453], [8.275, 7.118, 6.846], [8.719, 6.957, 9.896], [0.859, 9.972, 14.29], [4.267, 8.167, 5.403], [3.259, 9.254, 6.153], [3.869, 7.798, 8.521], [1.657, 8.867, 6.042], [5.261, 3.991, 6.156], [0.964, 2.064, 15.344], [8.379, 5.474, 10.521], [9.131, 3.062, 14.961], [4.216, 2.88, 5.531], [3.678, 7.06, 12.983], [8.228, 2.534, 13.722], [7.414, 6.058, 11.731], [3.513, 3.26, 10.0], [1.594, 2.156, 5.925], [10.28, 0.24, 6.278], [2.362, 7.375, 8.949], [4.674, 8.025, 9.869], [2.077, 10.355, 16.537], [8.092, 7.309, 8.466], [8.348, 1.614, 9.572], [1.543, 2.858, 11.868], [6.655, 2.612, 11.34], [3.715, 9.208, 7.723], [5.885, 3.634, 12.282], [7.613, 7.614, 11.04], [5.203, 6.975, 6.082], [6.042, 5.2, 11.803], [8.313, 3.641, 8.05], [7.647, 1.05, 14.028], [7.144, 0.388, 15.435], [0.012, 2.103, 8.076], [10.274, 7.287, 9.994], [4.516, 6.73, 7.522], [3.172, 1.799, 6.202], [5.078, 5.465, 5.456], [3.427, 1.845, 7.813], [6.816, 3.48, 13.658], [10.097, 3.478, 10.193], [3.462, 0.288, 5.646], [4.916, 3.97, 7.768], [7.629, 1.38, 16.684], [6.781, 10.475, 10.819], [9.313, 2.744, 8.944], [2.39, 6.043, 12.968], [0.502, 9.185, 8.384], [0.659, 2.306, 18.286], [4.481, 4.328, 20.785], [2.004, 2.572, 22.542], [4.813, 6.077, 22.596], [10.063, 2.57, 22.597], [2.005, 6.075, 22.543], [10.065, 0.326, 16.656], [9.502, 6.013, 17.171], [3.37, 9.574, 21.069], [7.253, 9.576, 22.541], [5.958, 7.823, 22.171], [0.707, 4.32, 22.172], [4.481, 0.825, 20.785], [1.953, 7.825, 20.584], [0.706, 7.821, 22.171], [5.73, 6.076, 18.653], [5.578, 0.189, 15.597], [0.709, 0.82, 22.172], [8.621, 9.573, 21.069], [8.291, 4.285, 17.11], [5.914, 9.762, 18.345], [9.733, 0.822, 20.784], [0.597, 4.051, 14.813], [7.203, 7.821, 20.584], [10.238, 8.082, 17.224], [2.004, 9.572, 22.542], [0.636, 9.756, 18.783], [7.255, 6.076, 22.544], [2.568, 7.367, 16.801], [3.154, 9.48, 18.824], [6.868, 4.399, 18.495], [5.436, 4.199, 16.962], [5.758, 2.61, 18.78], [1.645, 7.78, 18.467], [1.633, 4.254, 18.481], [3.37, 6.077, 21.07], [5.956, 0.823, 22.172], [4.812, 9.573, 22.596], [7.251, 2.572, 22.541], [4.254, 9.694, 16.745], [7.825, 7.751, 14.68], [10.064, 6.071, 22.594], [1.953, 4.324, 20.586], [3.835, 8.742, 14.943], [8.62, 2.57, 21.07], [8.621, 6.072, 21.069], [4.81, 2.577, 22.597], [8.481, 9.628, 18.651], [3.028, 6.063, 18.959], [9.981, 5.937, 15.091], [9.731, 4.319, 20.785], [8.433, 2.434, 18.901], [3.37, 2.576, 21.069], [7.203, 0.823, 20.585], [3.065, 2.695, 19.042], [5.956, 4.325, 22.173], [9.459, 2.532, 17.102], [7.201, 4.325, 20.586], [8.288, 6.146, 18.928], [1.953, 0.826, 20.584], [9.732, 7.822, 20.782], [6.788, 7.796, 18.327], [7.752, 7.04, 16.608], [0.25, 4.255, 16.815], [6.841, 0.97, 18.564], [9.27, 8.158, 13.418], [4.482, 7.825, 20.783], [10.063, 9.571, 22.596], [2.153, 0.821, 18.458], [0.512, 6.025, 18.58], [4.188, 6.043, 17.153], [3.94, 1.209, 17.358], [1.105, 7.015, 13.015], [3.383, 8.268, 11.2], [7.834, 9.466, 12.002], [7.901, 9.489, 15.587], [5.943, 4.555, 15.178], [9.951, 6.454, 13.347], [2.239, 4.97, 14.196], [1.915, 8.467, 15.088], [6.178, 8.882, 10.143], [5.18, 7.879, 17.094], [4.29, 2.929, 17.667], [3.004, 4.2, 17.056], [0.711, 9.008, 12.66], [2.597, 5.198, 11.584]]}, "structure_after_r2SCAN": {"cell_angstrom": [10.5, 10.5, 28.0], "elements": "Si Si O O O O Si Si O Si Si Si O O Si O O O O O Si Si Si O Si Si O O Si Si O Si O O O O O Si Si O O O O O O O O O O O Si O Si O O O Si O O O Si O O O O O O O O Si Si O O O O O O O O Hf Hf O Hf Hf O O Hf O O Hf Hf O O O Hf O O O O O O O Hf O O Hf Hf Hf Hf O O Hf Hf O O O Hf Hf O O O O O O Hf O O Hf Hf O O O O Hf O O Hf O O O Hf O Hf O O Li Li O Li Al O Li Li O Al O Li O", "tags": "01010001011101111101010101100000111011110001101110110101101000011001101012222211222222211221121212121111111222211221222111212212121221111122111111111111111111", "positions_angstrom": [[0.085, 1.847, 6.474], [1.157, 8.296, 9.587], [5.733, 1.923, 9.136], [10.616, 4.88, 12.641], [9.48, 2.924, 5.843], [9.494, 8.159, 6.414], [8.336, 3.964, 6.47], [1.28, 0.651, 15.385], [6.788, 7.422, 6.184], [3.126, 3.762, 11.477], [6.861, 1.456, 10.217], [10.307, 9.812, 17.665], [6.843, 3.628, 5.895], [5.209, 6.419, 15.012], [4.953, 7.759, 14.103], [1.666, 9.087, 10.852], [6.428, 8.235, 13.565], [4.416, 3.433, 12.477], [8.656, 5.58, 6.365], [8.311, 6.139, 13.172], [0.212, 9.227, 6.765], [10.595, 3.561, 11.643], [4.4, 2.756, 8.742], [9.434, 2.658, 12.363], [8.275, 7.118, 6.846], [8.778, 6.986, 9.879], [1.199, 10.146, 14.198], [4.267, 8.167, 5.403], [3.259, 9.254, 6.153], [3.869, 7.798, 8.521], [1.657, 8.867, 6.042], [5.261, 3.991, 6.156], [1.261, 2.279, 15.191], [8.487, 5.51, 10.543], [9.42, 3.296, 14.857], [4.216, 2.88, 5.531], [3.958, 7.284, 12.88], [8.473, 2.732, 13.67], [7.55, 6.13, 11.751], [3.582, 3.296, 10.014], [1.594, 2.156, 5.925], [10.28, 0.24, 6.278], [2.362, 7.375, 8.949], [4.695, 8.055, 9.85], [2.479, 10.639, 16.398], [8.092, 7.309, 8.466], [8.372, 1.632, 9.618], [1.675, 3.057, 11.875], [6.708, 2.648, 11.339], [3.715, 9.208, 7.723], [6.015, 3.704, 12.291], [7.679, 7.657, 11.009], [5.203, 6.975, 6.082], [6.179, 5.278, 11.847], [8.313, 3.641, 8.05], [8.007, 1.209, 13.944], [7.541, 0.563, 15.354], [0.012, 2.103, 8.076], [10.324, 7.341, 10.025], [4.516, 6.73, 7.522], [3.172, 1.799, 6.202], [5.078, 5.465, 5.456], [3.427, 1.845, 7.813], [7.013, 3.586, 13.634], [10.198, 3.56, 10.09], [3.462, 0.288, 5.646], [4.916, 3.97, 7.768], [8.041, 1.582, 16.573], [6.755, 10.494, 10.803], [9.313, 2.744, 8.944], [2.677, 6.258, 12.854], [0.502, 9.185, 8.384], [1.106, 2.555, 18.14], [4.945, 4.586, 20.645], [2.468, 2.83, 22.403], [5.277, 6.335, 22.457], [10.527, 2.828, 22.458], [2.468, 6.333, 22.404], [10.457, 0.543, 16.54], [9.939, 6.24, 17.029], [3.834, 9.832, 20.93], [7.717, 9.834, 22.402], [6.422, 8.081, 22.032], [1.171, 4.578, 22.033], [4.945, 1.083, 20.646], [2.417, 8.083, 20.444], [1.17, 8.079, 22.031], [6.173, 6.345, 18.534], [5.978, 0.384, 15.504], [1.173, 1.078, 22.033], [9.085, 9.831, 20.93], [8.742, 4.519, 17.018], [6.351, 9.998, 18.272], [10.197, 1.08, 20.645], [0.898, 4.264, 14.637], [7.667, 8.079, 20.444], [10.666, 8.316, 17.12], [2.468, 9.831, 22.403], [1.077, 10.01, 18.656], [7.719, 6.334, 22.404], [3.025, 7.677, 16.691], [3.594, 9.738, 18.682], [7.31, 4.66, 18.368], [5.886, 4.47, 16.835], [6.19, 2.873, 18.65], [2.069, 8.031, 18.345], [2.075, 4.495, 18.325], [3.834, 6.335, 20.93], [6.42, 1.081, 22.032], [5.276, 9.832, 22.457], [7.715, 2.831, 22.402], [4.629, 9.91, 16.62], [8.113, 7.933, 14.57], [10.528, 6.329, 22.455], [2.417, 4.582, 20.447], [4.196, 8.996, 14.805], [9.084, 2.829, 20.931], [9.085, 6.33, 20.93], [5.274, 2.835, 22.458], [8.924, 9.865, 18.547], [3.478, 6.334, 18.821], [10.314, 6.142, 14.951], [10.195, 4.577, 20.646], [8.875, 2.662, 18.772], [3.834, 2.834, 20.93], [7.667, 1.081, 20.446], [3.517, 2.956, 18.903], [6.42, 4.583, 22.034], [9.877, 2.755, 16.965], [7.665, 4.583, 20.447], [8.739, 6.4, 18.803], [2.417, 1.084, 20.445], [10.196, 8.081, 20.643], [7.246, 8.06, 18.198], [8.166, 7.229, 16.493], [0.685, 4.479, 16.652], [7.249, 1.215, 18.448], [9.515, 8.316, 13.26], [4.946, 8.084, 20.643], [10.527, 9.829, 22.457], [2.593, 1.088, 18.319], [0.964, 6.254, 18.428], [4.644, 6.318, 17.042], [4.38, 1.457, 17.231], [1.38, 7.205, 12.912], [3.481, 8.579, 11.16], [7.829, 9.492, 11.938], [8.278, 9.654, 15.514], [6.317, 4.831, 15.039], [10.213, 6.633, 13.202], [2.546, 5.189, 14.089], [2.281, 8.698, 14.944], [6.231, 8.887, 10.069], [5.647, 8.142, 16.939], [4.736, 3.183, 17.52], [3.461, 4.462, 16.928], [0.834, 9.19, 12.588], [2.862, 5.359, 11.506]]}, "run_times": ["melt and quench of 2 cells with the learned potential PET-MAD, 64 runs (158 atoms): 1,994 to 8,509 s each on 4 vCPUs (AMD EPYC, Intel Xeon).", "r²SCAN relaxation, 126 runs (158 atoms): 89 to 1,089 s each on 16 vCPUs (AMD EPYC, Intel Xeon).", "HSE06 single point, 4 runs (158 atoms): 384 to 628 s each on 16 vCPUs (AMD EPYC, Intel Xeon)."]}